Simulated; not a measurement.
{"formula": "Sr3AgIn3", "space_group": "C2/m", "property": "Bader charges", "method": {"name": "r²SCAN, with Bader's analysis of the density", "program": "our DFT code", "known_error": "In our tests on over 100 crystals, our DFT code's and VASP's mean charges of an element differed by 0.01 e in the median, and by about 0.3 e at most, in perchlorates, where our DFT code's match a calculation with all the electrons."}, "notes": ["Sites are numbered by element in the order of the structure's list, and are given only where an element's atoms differ by 0.05 e or more.", "A Bader charge is not an oxidation state: in a salt it's usually smaller, and in an alloy it also counts how the atoms share the space.", "Our own script averages the atoms' charges, and gives any maximum of the density on a bond between two like atoms of a non-metal or metalloid to those atoms.", "Electrons between the atoms, as in an electride, count as an atom's unless the density has a maximum there."], "values": {"mean_charges_e": {"Sr": 1.32, "Ag": -0.94, "In": -1.01}, "charges_of_unlike_sites_e": {"In1": -0.52, "In2": -1.28, "In3": -1.22}, "mean_basin_volumes_Å3": {"Sr": 22.9, "Ag": 30.5, "In": 42.2}}, "structure": {"cell": {"a": 12.543, "b": 4.327, "c": 17.227, "beta": 105.01}, "sites": [["Sr", "4i", 0.0008, 0, 0.3851], ["Sr", "4i", 0.1205, 0, 0.924], ["Sr", "4i", 0.2306, 0, 0.2325], ["Ag", "4i", 0.3045, 0, 0.6295], ["In", "4i", 0.3166, 0, 0.4616], ["In", "4i", 0.4007, 0, 0.9234], ["In", "4i", 0.4886, 0, 0.7718]], "relaxed_in": "r²SCAN", "starting_structure": "a calculated one from the Alexandria database"}, "ground_state": {"method": "r²SCAN", "program": "our DFT code", "energy_above_hull_meV_per_atom": 37, "magnetic_order": "none"}, "run_times": {"this_property": ["Our DFT code, r²SCAN single point with Bader charges (14 atoms, 216 k-points): 19 s on 16 vCPUs (AMD EPYC)."]}}